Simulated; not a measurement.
{"formula": "Y2Ti2O7", "space_group": "Fd-3m", "property": "relaxed structure and ground state", "method": {"name": "PBEsol", "program": "VASP 6.6.1", "in_general": "The crystal is relaxed with density functional theory in VASP, a plane-wave PAW code, using PBEsol, a GGA functional, with spin. DFT starts from a learned potential's guess (PET-MAD or PET-OMat) where that lies near the starting structure, and from the starting structure too where the guess goes far. A few collinear magnetic orders are tried wherever a moment survives, and the relaxation keeps the starting symmetry unless such an order lowers it. All this is at 0 K, for perfectly ordered crystals, without zero-point energy, spin–orbit coupling, a Hubbard U or long-range dispersion forces. VASP gives the energies, forces and stresses, and our own optimiser moves the atoms and the cell, with the stress corrected for the finite cutoff."}, "values": {"volume_Å3_per_atom": 11.53, "density_g_per_cm3": 5.05, "formation_energy_eV_per_atom": -3.437, "band_gap_eV": 2.86, "least_direct_gap_eV": 2.86, "magnetic_order": "none"}, "structure": {"origin_choice": 2, "cell": {"a": 10.048}, "sites": [["Y", "16c", 0, 0, 0], ["Ti", "16d", 0.5, 0.5, 0.5], ["O", "8a", 0.125, 0.125, 0.125], ["O", "48f", 0.4196, 0.125, 0.125]], "relaxed_in": "PBEsol", "starting_structure": "a measured one from the Crystallography Open Database", "before_relaxation": {"space_group": "Fd-3m", "origin_choice": 2, "cell": {"a": 10.099}, "sites": [["Y", "16c", 0, 0, 0], ["Ti", "16d", 0.5, 0.5, 0.5], ["O", "8a", 0.125, 0.125, 0.125], ["O", "48f", 0.4247, 0.125, 0.125]]}}, "measured": ["Measured at 293 K: a = 10.099 Å (Chtoun et al., European Journal of Solid State and Inorganic Chemistry 34, 553, 1997; COD 4030878). The relaxed volume is 1.5% smaller. In the measured cell, the relaxed fractional coordinates put every atom within 0.06 Å of its measured place."], "notes_on_the_results": {"notes": ["Relaxed Y₂Ti₂O₇: space group Fd-3m, 22 atoms in the primitive cell, 11.53 Å³ per atom, 5.05 g/cm³", "Neighbours: Y has 8 O (2 at 2.18 and 6 at 2.46 Å, the nearest two 180° apart). Ti has 6 O at 1.95 Å [TiO₆ octahedron, angles 83 to 97°]. O1 has 4 Y at 2.18 Å. O2 has 2 Ti at 1.95 Å (131° apart) and 2 Y at 2.46 Å. The shortest Y–Y distance is 3.55 Å, Y–Ti 3.55 Å and Ti–Ti 3.55 Å.", "Formation energy: −3.437 eV per atom, from hcp Y (space group P6_3/mmc), ω-Ti (space group P6/mmm; PBEsol puts this form 14 meV per atom lower than hcp Ti) and O₂ molecules.", "Magnetism: no moments survive from a start with parallel spins.", "Band gap (PBEsol): 2.86 eV, direct, at Γ. The valence bands are as high at X, to within 0.01 eV."]}, "run_times": {"this_calculation": ["VASP, PBEsol single point, 2 runs (22 atoms): 40 s (3×3×3 k-mesh, spin-polarised, light settings) and 90 s (5×5×5 k-mesh) on 32 vCPUs.", "The learned potential PET-OMat, finite-difference Hessian to precondition DFT's relaxation (22 atoms): 9 s on 4 vCPUs (AMD EPYC).", "VASP, PBEsol relaxation (22 atoms, 3×3×3 k-mesh, 3 steps): 1.7 min on 32 vCPUs (AMD EPYC).", "VASP, PBEsol single point with band energies (22 atoms, 4×4×4 k-mesh, bands at 25 k-points): 2.3 min on 32 vCPUs (AMD EPYC).", "Together these used 3.3 vCPU-hours."]}}